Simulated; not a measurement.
{"formula": "V12Zn3Al", "space_group": "Pmmm", "property": "plasma frequency and Fermi velocity", "method": {"name": "r²SCAN", "program": "The DFT code and BoltzTraP2 26.3.1", "known_error": "In our tests on 28 metals, its plasma frequencies missed the measured ones by 13% in the median and were mostly too high, most of all in the magnets Fe and FeSn, at 1.7 and 2.6 times the measured."}, "notes": ["BoltzTraP2 interpolated the bands from 3530 irreducible k-points. The sums over the Fermi surface are at 300 K, without spin–orbit coupling. The plasma frequency is Drude's, unscreened. All electrons are taken to have one mean free path λ, which isn't calculated. Correlations that make electrons heavier are left out.", "These are the figures of the magnetic order that is given, and can change much with that order.", "The remaining notes are on the crystal's structure and ground state.", "r²SCAN can give a metal moments that are too large, or that the real one lacks, and can choose the wrong order."], "caution": "The crystal's structure or ground state is in some doubt; see the notes after the results.", "values": {"plasma_frequency_eV": 1.71, "rms_fermi_velocity_1e5_m_per_s": 1.28, "resistivity_times_mean_free_path_1e-16_ohm_m2": 24.0, "lowest_plasma_frequency_eV": 1.61, "highest_plasma_frequency_eV": 1.77, "resistivity_times_mean_free_path_along_best_axis_1e-16_ohm_m2": 23.3, "resistivity_times_mean_free_path_along_worst_axis_1e-16_ohm_m2": 25.6}, "structure": {"cell": {"a": 4.789, "b": 4.8, "c": 9.61}, "sites": [["V", "2m", 0, 0.2514, 0], ["V", "2n", 0, 0.2507, 0.5], ["V", "2s", 0.5, 0, 0.123], ["V", "2s", 0.5, 0, 0.3719], ["V", "4x", 0.25, 0.5, 0.2493], ["Zn", "1f", 0.5, 0.5, 0], ["Zn", "2q", 0, 0, 0.2497], ["Al", "1h", 0.5, 0.5, 0.5]], "relaxed_in": "r²SCAN", "starting_structure": "a calculated one from the Alexandria database"}, "ground_state": {"method": "r²SCAN", "program": "dft", "energy_above_hull_meV_per_atom": 42, "magnetic_order": "antiferromagnetic"}, "notes_on_the_results": {"notes": ["The plasma frequency is 1.77 eV along a, 1.74 along b and 1.61 along c, with a root mean square of 1.71. On their own k-mesh, these sums have 0.94 states per eV and atom at the Fermi level.", "The resistivity times λ is 23.3 × 10⁻¹⁶ Ω m² along b, 23.4 along a and 25.6 along c, with a harmonic mean of 24.0.", "The remaining notes are on the crystal's structure and ground state.", "In its magnetic order, a distortion strains the crystal by up to 0.3% and shifts atoms by up to 0.08 Å, which is averaged out in the structure that is given."]}, "run_times": {"this_property": ["r²SCAN single point with band energies, 15 runs (16 atoms, 448 k-points, spin-polarised): from 2.9 min (bands at 320 k-points) to 8.0 min (bands at 504 k-points) on 16 vCPUs, summing to 55 min.", "BoltzTraP2, band interpolation and Boltzmann transport, 3 runs (16 atoms, 22 bands): from 5 s (162 irreducible k-points) to 14 s (1,282 irreducible k-points) on 4 vCPUs (AMD EPYC), summing to 24 s.", "BoltzTraP2, band interpolation and Boltzmann transport (16 atoms, 22 bands, 3,530 irreducible k-points): 33 s on 32 vCPUs (Intel Xeon).", "Together these used 15 vCPU-hours."]}}